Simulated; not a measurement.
{"formula": "Hg3AsS4Br", "space_group": "P6_3mc", "property": "the band gap in LAK, TASK, mTASK or HLE17, semilocal stand-ins for a hybrid", "method": {"name": "a meta-GGA made for gaps, starting from the crystal as relaxed in r²SCAN", "program": "VASP 6.6.1", "settings": {"functional": "TASK"}, "run_in": "TASK", "in_general": "Each meta-GGA is self-consistent on the ground state's structure and magnetic order, without spin–orbit coupling. Against measured gaps, our mean signed errors for s–p semiconductors and for insulators over 4.5 eV were: TASK +0.1 and −0.5 eV, mTASK +0.4 and +0.5, LAK −0.2 and −2.4, HLE17 −0.3 and −1.7, and r²SCAN −0.6 and −2.5. All were low for oxides with empty d shells, and TASK averaged −0.7 in oxides and fluorides. VASP gives the levels, and our own scripts find the band edges. Any check in GPAW calls Libxc through a wrapper of our own for LAK and HLE17, and makes some of its PAW files afresh."}, "structure": {"cell": {"a": 7.505, "c": 9.626}, "sites": [["Hg", "6c", 0.496, 0.504, 0], ["As", "2a", 0, 0, 0.0128], ["S", "2b", "1/3", "2/3", 0.1328], ["S", "6c", 0.1492, 0.8508, 0.3874], ["Br", "2b", "1/3", "2/3", 0.7174]], "relaxed_in": "r²SCAN", "starting_structure": "a measured one from the Crystallography Open Database"}, "values": {"band_gap_in_TASK_in_eV": 2.34, "excess_of_the_least_direct_gap_over_the_band_gap_in_TASK_in_eV": 0.18}, "notes_on_the_results": {"notes": ["Band gap in TASK, by VASP, on the structure that r²SCAN gave: 2.34 eV, indirect, from a point near k = (0.28, 0.17, 0) to Γ. The least direct gap is 2.52 eV, at Γ. Here k is in the reciprocal axes of the conventional cell.", "Band gap in r²SCAN itself, by our DFT code in the ground state: 1.80 eV, indirect, from a point near k = (0.28, 0.17, 0) to a point near k = (0, 0, 0.13)."]}, "run_times": {"this_calculation": ["VASP, TASK ground state and band-edge search (18 atoms, 3×3×3 k-mesh): 16 min on 16 vCPUs (Intel Xeon)."]}}